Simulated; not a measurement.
{"formula": "AgIn2F7", "space_group": "R-3m", "property": "electronic permittivity and Born charges", "method": {"name": "HSE06 perturbation theory, with the ions held, on the structure from r²SCAN", "program": "dft", "known_error": "In our tests of HSE06 on 19 crystals without moments, the electronic permittivity was typically 2% from the measured one, and at worst 35% too low."}, "notes": ["The indices and the reflectance, at normal incidence, hold well below the gap and above the vibrations, and the polarisability is by Clausius and Mossotti's relation. A single permittivity is a mean over directions, and the single index and the reflectance follow from the mean electronic permittivity. The principal indices are listed lowest first, and the birefringence is their spread.", "Tensors have x along a and y in the plane of a and b, and a Born tensor is that of the atom at its site's listed position, with a row for each direction of the field. An element's sites are numbered in the structure's order.", "The structure's stability wasn't tested in HSE06.", "The remaining notes are on the crystal's structure and ground state.", "r²SCAN puts Cu's and Ag's filled d levels too high, so such a compound's gap is typically 1 to 2 eV too narrow, and can close."], "caution": "Some of these results are doubtful; see the notes after them.", "values": {"electronic_permittivity": 2.5, "refractive_index": 1.58, "principal_refractive_indices": [1.579, 1.579, 1.582], "birefringence": 0.003, "reflectance_below_the_gap": 0.051, "electronic_polarisability_Å3_per_formula_unit": 10.6, "electronic_permittivity_tensor": [[2.49, 0, 0], [0, 2.49, 0], [0, 0, 2.5]], "born_charges_e": [{"site": "Ag", "mean": 1.36, "tensor": [[1.35, 0, 0], [0, 1.35, 0], [0, 0, 1.39]]}, {"site": "In", "mean": 3.49, "tensor": [[3.55, 0, 0], [0, 3.55, 0], [0, 0, 3.38]]}, {"site": "F1", "mean": -1.19, "tensor": [[-0.72, 0, 0], [0, -0.72, 0], [0, 0, -2.12]]}, {"site": "F2", "mean": -1.22, "tensor": [[-1.4, 0, 0], [0, -1.4, 0], [0, 0, -0.86]]}, {"site": "F3", "mean": -1.21, "tensor": [[-1.44, 0, 0], [0, -1.44, 0], [0, 0, -0.75]]}, {"site": "F4", "mean": -1.15, "tensor": [[-1.02, 0, 0], [0, -1.02, 0], [0, 0, -1.41]]}]}, "structure": {"cell": {"a": 3.807, "c": 31.764}, "sites": [["Ag", "3a", 0, 0, 0], ["In", "6c", 0, 0, 0.435], ["F", "3b", 0, 0, 0.5], ["F", "6c", 0, 0, 0.0862], ["F", "6c", 0, 0, 0.2164], ["F", "6c", 0, 0, 0.3705]], "relaxed_in": "r²SCAN", "starting_structure": "a calculated one from the Alexandria database"}, "ground_state": {"method": "r²SCAN", "program": "dft", "energy_above_hull_meV_per_atom": 52, "magnetic_order": "none"}, "notes_on_the_results": {"notes": ["Where the gap without exact exchange is narrow or closed, as it is here, HSE06's electronic permittivity can be far off."]}, "run_times": {"this_property": ["HSE06 single point (10 atoms, 100 k-points): 13 s on 16 vCPUs (Intel Xeon).", "HSE06 DFPT permittivity and Born charges with their ground state (10 atoms, 100 k-points, further k-points of its own for the field's response): 2.3 min on 16 vCPUs (Intel Xeon).", "Together these used 40 vCPU-minutes."]}}